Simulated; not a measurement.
{"pair": "Nb–Hf", "atomic_numbers": [41, 72], "series": ["Short-range repulsion between Nb and another atom", "Short-range repulsion between Hf and another atom"], "about": "The energy of two neutral atoms as they're pushed together, over that of the separate atoms in the same method. It sets how an ion scatters and slows in plasma etching, sputtering and implantation. Each value is that of the lowest electronic state found with the nuclei at rest. A real collision can be too fast to stay in that state, and can eject electrons, and in a solid the neighbours change the last few eV.", "method": "All-electron calculations in PySCF, spin-unrestricted, with scalar relativity (spin-free X2C), Gaussian nuclei, density fitting and no spin–orbit coupling. The basis is Dyall's uncontracted all-electron triple-zeta one, to which we added even-tempered diffuse functions, and d and f functions in its gaps. It has no counterpoise correction. Of the functionals, r²SCAN is the main one, and only ωB97M-V has a term for dispersion.", "search": "At each distance r²SCAN searched the spins and the numbers of filled σ, π, δ and φ orbitals, in the like double-zeta basis, with real orbitals and the symmetry C2v. It moved one electron at a time, tried the neighbouring distances' configurations and orbitals, and tried opposite spins on the two atoms. The other methods ranked up to twelve of its configurations within 2 eV of its lowest, in that basis. Its own lowest few and each of theirs were then run in the triple-zeta basis, where each method gives its lowest. They all start from r²SCAN's orbitals, so they can miss a state that it puts higher or lacks, as where Hartree–Fock would part the two spins further, or slide into another of the same symmetry. No solution's stability was tested, so one may be a saddle point, and too high. For each free atom, up to eight within 2 eV were run in every method. A d-block atom was also run from every high-spin filling of its s and d orbitals, and of their hybrids. Under about 100 eV, Hartree–Fock then made a like search of its own for the pair, and gives the lower of its two results. MP2 and CCSD(T) weren't run on that search's states.", "correlated_methods": "CCSD(T) is unrestricted MP2 in the triple-zeta basis, plus the difference between CCSD(T) and MP2 in the double-zeta one, without its highest empty orbitals. For the pair it's the lowest over the configurations that are lowest in r²SCAN, ωB97M-V or MP2. A run with an amplitude over 0.6 has broken down, and isn't counted, for the pair or for an atom. CCSD(T) also needs the same Hartree–Fock determinant in both bases. So under 100 eV it isn't given where a jump in the difference between their MP2 correlation energies suggests otherwise, as at about 0.2% of points. MP2 and CCSD(T) correlate the outer 35 of the 113 electrons, and are given only at distances where a gap still lies between those and the rest. In MP2 tests of four heavy pairs that freeze shallow shells, that raised the repulsion by up to 4% at 20 to 110 eV, and by up to 16% at a few eV.", "formulas": "ZBL, Kr–C and Molière aren't calculations of this pair. They're the general screened Coulomb formulas that simulators of sputtering and implantation use, with the last two on Firsov's screening length, as in SDTrimSP's manual (Mutzke et al., report IPP 2019-02).", "numerical_checks": "A sample of 89 pairs was searched again, about twice as widely. Atoms with open d shells are the hardest to search, and there is one such atom in 39 of those pairs, and two in 14. Of the sample's 1845 distances, the second search was over 0.05 eV lower at 5 (at worst by 0.08 eV, for Mg–La at 2.2 Å, or 4% of its energy of 2.11 eV), and the first at 4 (at worst by 0.12 eV, for Br–Zr at 2 Å, or 7.1% of its energy of -1.67 eV). At 24 test geometries of 12 pairs, a much finer grid, exact integrals on the same density, and dropping fewer nearly dependent functions each moved r²SCAN's repulsion by at most 0.004 eV, and at most 0.7%.", "lab_check": "This sort of pair hasn't been checked against measurements, which we have only for pairs of noble gases. Pairs of noble gases missed our check against 26 curves of 14 pairs, which were fitted to the scattering of fast beams between 1954 and 1974, and mostly come from one review (Leonas, Sov. Phys. Usp. 15, 266 (1973)). At the middles of those curves, from 0.4 to 78 eV, r²SCAN's closest approach is off by a mean 5.4% (the mark was 5%, the signed mean is +3.7% and the worst 13%), CCSD(T)'s by 5.4% and the ZBL formula's by 9.7%. In its changes between pairs, of a mean 0.61 Å, r²SCAN is off by 21% (the mark was a third), with the right sign in 219 of the 222 over 0.1 Å.", "doubts": ["All the methods lack spin–orbit coupling, which is strong in Hf. In rough tests of six pairs with W, Pt, Pb or Bi (smeared r²SCAN without spin, in the double-zeta basis), it raised the repulsion by 8 to 48% at 2 to 5 eV, and moved it by up to 5% near 35 eV, and by at most 0.6% over 200 eV. So the last few eV are probably too low, and the free atom's spin needn't be the real one's.", "Some of these results are doubtful; see the notes after them."], "free_atoms_in_r²SCAN": {"Nb": {"spin": 5, "highest_filled_level_eV": -3.63}, "Hf": {"spin": 2, "highest_filled_level_eV": -3.78}}, "energies_eV": [{"distance_Å": 0.35, "r²SCAN": 9915.9, "LDA": 9895.7, "PBE0": 9910.4, "ωB97M-V": 9915.5, "Hartree–Fock": 9918.4, "ZBL": 10911.9, "Kr–C": 9838.8, "Molière": 11243.9}, {"distance_Å": 0.4, "r²SCAN": 6794.7, "LDA": 6777.0, "PBE0": 6790.7, "ωB97M-V": 6794.8, "Hartree–Fock": 6801.3, "ZBL": 7502.7, "Kr–C": 6701.7, "Molière": 8011.9}, {"distance_Å": 0.45, "r²SCAN": 4770.5, "LDA": 4755.7, "PBE0": 4767.4, "ωB97M-V": 4770.5, "Hartree–Fock": 4776.3, "ZBL": 5305.1, "Kr–C": 4689.1, "Molière": 5829.0}, {"distance_Å": 0.5, "r²SCAN": 3366.0, "LDA": 3354.0, "PBE0": 3363.5, "ωB97M-V": 3365.8, "Hartree–Fock": 3369.3, "ZBL": 3837.2, "Kr–C": 3354.5, "Molière": 4306.1}, {"distance_Å": 0.6, "r²SCAN": 1756.0, "LDA": 1747.8, "PBE0": 1754.7, "ωB97M-V": 1756.0, "Hartree–Fock": 1758.3, "ZBL": 2115.9, "Kr–C": 1809.8, "Molière": 2427.7}, {"distance_Å": 0.7, "r²SCAN": 993.0, "LDA": 986.5, "PBE0": 992.4, "ωB97M-V": 993.4, "Hartree–Fock": 997.0, "ZBL": 1230.0, "Kr–C": 1029.7, "Molière": 1411.0}, {"distance_Å": 0.8, "r²SCAN": 586.6, "LDA": 581.0, "PBE0": 586.3, "ωB97M-V": 587.2, "Hartree–Fock": 592.3, "ZBL": 743.7, "Kr–C": 608.6, "Molière": 837.7}, {"distance_Å": 0.9, "r²SCAN": 351.3, "LDA": 346.4, "PBE0": 351.4, "ωB97M-V": 352.3, "Hartree–Fock": 358.4, "ZBL": 463.9, "Kr–C": 369.7, "Molière": 505.3}, {"distance_Å": 1.0, "r²SCAN": 211.8, "LDA": 207.7, "PBE0": 212.1, "ωB97M-V": 212.8, "Hartree–Fock": 219.4, "ZBL": 297.1, "Kr–C": 229.2, "Molière": 308.7}, {"distance_Å": 1.1, "r²SCAN": 129.1, "LDA": 125.5, "PBE0": 129.5, "ωB97M-V": 130.0, "Hartree–Fock": 136.7, "ZBL": 194.7, "Kr–C": 144.2, "Molière": 190.5}, {"distance_Å": 1.2, "r²SCAN": 79.24, "LDA": 75.99, "PBE0": 79.59, "ωB97M-V": 80.1, "Hartree–Fock": 86.65, "MP2": 76.57, "CCSD(T)": 80.01, "ZBL": 130.3, "Kr–C": 91.81, "Molière": 118.5}, {"distance_Å": 1.3, "r²SCAN": 48.04, "LDA": 45.0, "PBE0": 48.29, "ωB97M-V": 48.71, "Hartree–Fock": 55.03, "MP2": 45.48, "CCSD(T)": 48.62, "ZBL": 88.81, "Kr–C": 58.97, "Molière": 74.24}, {"distance_Å": 1.4, "r²SCAN": 28.21, "LDA": 25.32, "PBE0": 28.39, "ωB97M-V": 28.81, "Hartree–Fock": 34.92, "MP2": 25.55, "CCSD(T)": 28.57, "ZBL": 61.58, "Kr–C": 38.15, "Molière": 46.79}, {"distance_Å": 1.5, "r²SCAN": 15.76, "LDA": 12.99, "PBE0": 15.89, "ωB97M-V": 16.29, "Hartree–Fock": 22.1, "MP2": 12.99, "CCSD(T)": 15.89, "ZBL": 43.36, "Kr–C": 24.83, "Molière": 29.64}, {"distance_Å": 1.6, "r²SCAN": 8.091, "LDA": 5.436, "PBE0": 8.209, "ωB97M-V": 8.597, "Hartree–Fock": 13.59, "MP2": 5.241, "CCSD(T)": 8.023, "ZBL": 30.96, "Kr–C": 16.24, "Molière": 18.86}, {"distance_Å": 1.8, "r²SCAN": 0.169, "LDA": -2.169, "PBE0": 0.304, "ωB97M-V": 0.726, "Hartree–Fock": 5.323, "MP2": -1.503, "CCSD(T)": 0.073, "ZBL": 16.36, "Kr–C": 7.034, "Molière": 7.723}, {"distance_Å": 2.0, "r²SCAN": -2.322, "LDA": -4.507, "PBE0": -2.187, "ωB97M-V": -1.693, "Hartree–Fock": 2.352, "MP2": -4.035, "CCSD(T)": -2.593, "ZBL": 8.987, "Kr–C": 3.086, "Molière": 3.202}, {"distance_Å": 2.2, "r²SCAN": -2.871, "LDA": -4.851, "PBE0": -2.663, "ωB97M-V": -2.138, "Hartree–Fock": 1.2, "MP2": -2.865, "CCSD(T)": -2.906, "ZBL": 5.084, "Kr–C": 1.368, "Molière": 1.341}], "closest_approach": {"about": "The turning point of a head-on collision with that energy in the centre-of-mass frame, by interpolating each method's energies.", "values": [{"energy_eV": 1, "distance_Å": {"r²SCAN": 1.764, "LDA": 1.69, "PBE0": 1.769, "ωB97M-V": 1.787, "MP2": 1.7, "CCSD(T)": 1.761, "ZBL": 2.811, "Kr–C": 2.278, "Molière": 2.268}, "formulas'_errors_in_%_of_r²SCAN's_distance": {"ZBL": 59.4, "Kr–C": 29.1, "Molière": 28.6}, "of_the_methods_but_Hartree–Fock": {"spread_in_%_of_r²SCAN's_distance": 5.5, "against_ZBL": "all stop the atoms closer together"}}, {"energy_eV": 3, "distance_Å": {"r²SCAN": 1.701, "LDA": 1.645, "PBE0": 1.705, "ωB97M-V": 1.715, "Hartree–Fock": 1.937, "MP2": 1.646, "CCSD(T)": 1.7, "ZBL": 2.393, "Kr–C": 2.007, "Molière": 2.015}, "formulas'_errors_in_%_of_r²SCAN's_distance": {"ZBL": 40.6, "Kr–C": 18.0, "Molière": 18.4}, "of_the_methods_but_Hartree–Fock": {"spread_in_%_of_r²SCAN's_distance": 4.1, "against_ZBL": "all stop the atoms closer together"}}, {"energy_eV": 10, "distance_Å": {"r²SCAN": 1.57, "LDA": 1.534, "PBE0": 1.572, "ωB97M-V": 1.578, "Hartree–Fock": 1.664, "MP2": 1.532, "CCSD(T)": 1.57, "ZBL": 1.964, "Kr–C": 1.715, "Molière": 1.742}, "formulas'_errors_in_%_of_r²SCAN's_distance": {"ZBL": 25.0, "Kr–C": 9.2, "Molière": 10.9}, "of_the_methods_but_Hartree–Fock": {"spread_in_%_of_r²SCAN's_distance": 2.9, "against_ZBL": "all stop the atoms closer together"}}, {"energy_eV": 30, "distance_Å": {"r²SCAN": 1.389, "LDA": 1.372, "PBE0": 1.39, "ωB97M-V": 1.393, "Hartree–Fock": 1.433, "MP2": 1.373, "CCSD(T)": 1.391, "ZBL": 1.61, "Kr–C": 1.456, "Molière": 1.497}, "formulas'_errors_in_%_of_r²SCAN's_distance": {"ZBL": 15.9, "Kr–C": 4.8, "Molière": 7.8}, "of_the_methods_but_Hartree–Fock": {"spread_in_%_of_r²SCAN's_distance": 1.5, "against_ZBL": "all stop the atoms closer together"}}, {"energy_eV": 100, "distance_Å": {"r²SCAN": 1.152, "LDA": 1.146, "PBE0": 1.153, "ωB97M-V": 1.154, "Hartree–Fock": 1.168, "ZBL": 1.269, "Kr–C": 1.181, "Molière": 1.236}, "formulas'_errors_in_%_of_r²SCAN's_distance": {"ZBL": 10.1, "Kr–C": 2.5, "Molière": 7.3}, "of_the_methods_but_Hartree–Fock": {"spread_in_%_of_r²SCAN's_distance": 0.8, "against_ZBL": "all stop the atoms closer together"}}, {"energy_eV": 300, "distance_Å": {"r²SCAN": 0.931, "LDA": 0.928, "PBE0": 0.931, "ωB97M-V": 0.932, "Hartree–Fock": 0.936, "ZBL": 0.998, "Kr–C": 0.943, "Molière": 1.006}, "formulas'_errors_in_%_of_r²SCAN's_distance": {"ZBL": 7.2, "Kr–C": 1.3, "Molière": 8.0}, "of_the_methods_but_Hartree–Fock": {"spread_in_%_of_r²SCAN's_distance": 0.4, "against_ZBL": "all stop the atoms closer together"}}, {"energy_eV": 1000, "distance_Å": {"r²SCAN": 0.699, "LDA": 0.698, "PBE0": 0.699, "ωB97M-V": 0.699, "Hartree–Fock": 0.699, "ZBL": 0.74, "Kr–C": 0.705, "Molière": 0.766}, "formulas'_errors_in_%_of_r²SCAN's_distance": {"ZBL": 6.0, "Kr–C": 1.0, "Molière": 9.6}, "of_the_methods_but_Hartree–Fock": {"spread_in_%_of_r²SCAN's_distance": 0.2, "against_ZBL": "all stop the atoms closer together"}}, {"energy_eV": 3000, "distance_Å": {"r²SCAN": 0.517, "LDA": 0.516, "PBE0": 0.517, "ωB97M-V": 0.517, "Hartree–Fock": 0.517, "ZBL": 0.54, "Kr–C": 0.517, "Molière": 0.562}, "formulas'_errors_in_%_of_r²SCAN's_distance": {"ZBL": 4.5, "Kr–C": 0.1, "Molière": 8.8}, "of_the_methods_but_Hartree–Fock": {"spread_in_%_of_r²SCAN's_distance": 0.1, "against_ZBL": "all stop the atoms closer together"}}]}, "momentum_transfer_cross_section": {"about": "The classical scattering integral of 1 − cos θ over the impact area, at that energy in the centre-of-mass frame, by our own quadrature. A calculated curve counts only where it's positive, so the pair's attraction is left out. The nuclear stopping is the energy that the moving atom loses to one at rest, integrated over the impact area, and so is that area times half its loss in a head-on collision. It's for the elements' mean masses, and leaves out electronic stopping.", "values": [{"energy_eV": 100, "area_Å²": {"r²SCAN": 4.74, "LDA": 4.67, "PBE0": 4.74, "ωB97M-V": 4.75, "ZBL": 5.82, "Kr–C": 4.97, "Molière": 5.37}, "formulas'_errors_in_%_of_r²SCAN's_area": {"ZBL": 22.8, "Kr–C": 4.9, "Molière": 13.5}, "nuclear_stopping": {"Nb on Hf": {"energy_in_the_laboratory_eV": 152, "eV_Å²": {"r²SCAN": 324.0, "ZBL": 398.0}}, "Hf on Nb": {"energy_in_the_laboratory_eV": 292, "eV_Å²": {"r²SCAN": 623.0, "ZBL": 765.0}}}}, {"energy_eV": 300, "area_Å²": {"r²SCAN": 3.16, "LDA": 3.14, "PBE0": 3.17, "ωB97M-V": 3.17, "ZBL": 3.67, "Kr–C": 3.25, "Molière": 3.65}, "formulas'_errors_in_%_of_r²SCAN's_area": {"ZBL": 15.9, "Kr–C": 2.8, "Molière": 15.3}, "nuclear_stopping": {"Nb on Hf": {"energy_in_the_laboratory_eV": 456, "eV_Å²": {"r²SCAN": 650.0, "ZBL": 753.0}}, "Hf on Nb": {"energy_in_the_laboratory_eV": 876, "eV_Å²": {"r²SCAN": 1250.0, "ZBL": 1450.0}}}}, {"energy_eV": 1000, "area_Å²": {"r²SCAN": 1.86, "LDA": 1.85, "PBE0": 1.85, "ωB97M-V": 1.86, "ZBL": 2.08, "Kr–C": 1.88, "Molière": 2.2}, "formulas'_errors_in_%_of_r²SCAN's_area": {"ZBL": 12.1, "Kr–C": 1.6, "Molière": 18.4}, "nuclear_stopping": {"Nb on Hf": {"energy_in_the_laboratory_eV": 1521, "eV_Å²": {"r²SCAN": 1270.0, "ZBL": 1420.0}}, "Hf on Nb": {"energy_in_the_laboratory_eV": 2921, "eV_Å²": {"r²SCAN": 2440.0, "ZBL": 2740.0}}}}, {"energy_eV": 3000, "area_Å²": {"r²SCAN": 1.04, "LDA": 1.04, "PBE0": 1.04, "ωB97M-V": 1.04, "ZBL": 1.15, "Kr–C": 1.05, "Molière": 1.25}, "formulas'_errors_in_%_of_r²SCAN's_area": {"ZBL": 10.6, "Kr–C": 1.2, "Molière": 20.1}, "nuclear_stopping": {"Nb on Hf": {"energy_in_the_laboratory_eV": 4562, "eV_Å²": {"r²SCAN": 2130.0, "ZBL": 2360.0}}, "Hf on Nb": {"energy_in_the_laboratory_eV": 8764, "eV_Å²": {"r²SCAN": 4100.0, "ZBL": 4530.0}}}}]}, "electronic_states": {"about": "In r²SCAN. The screening is the energy as a share of the bare nuclei's repulsion. The spin is the excess of electrons with one spin over those with the other, or 2S. Where S² is well over S(S + 1), the determinant mixes several spin states, and its spin needn't be the true ground state's. Other methods' spins are given where their lowest configuration's differs. A dipole is positive if the second atom's end is. The next configuration's energy is over the lowest's, and is given only where one that was run lies within 1 eV. It has to differ in its numbers of σ, π, δ or φ electrons, or of doubly filled orbitals.", "values": [{"distance_Å": 0.35, "screening": 0.0816, "electrons": "41 σ, 46 π, 22 δ, 4 φ", "spin": 5, "S²": 8.75, "highest_filled_level_eV": -3.73, "dipole_D": 2.28, "spin_in_other_methods": {"LDA": 3, "ωB97M-V": 3}, "next_configuration_eV": 0.1, "starts_tried": 22}, {"distance_Å": 0.4, "screening": 0.0639, "electrons": "40 σ, 48 π, 21 δ, 4 φ", "spin": 1, "S²": 0.76, "highest_filled_level_eV": -2.77, "dipole_D": 0.51, "next_configuration_eV": 0.74, "starts_tried": 9}, {"distance_Å": 0.45, "screening": 0.0505, "electrons": "41 σ, 48 π, 20 δ, 4 φ", "spin": 1, "S²": 0.75, "highest_filled_level_eV": -4.18, "dipole_D": -1.49, "starts_tried": 8}, {"distance_Å": 0.5, "screening": 0.0396, "electrons": "41 σ, 48 π, 20 δ, 4 φ", "spin": 1, "S²": 0.76, "highest_filled_level_eV": -4.96, "dipole_D": -0.32, "starts_tried": 6}, {"distance_Å": 0.6, "screening": 0.0248, "electrons": "41 σ, 48 π, 20 δ, 4 φ", "spin": 1, "S²": 0.76, "highest_filled_level_eV": -4.77, "dipole_D": 0.52, "starts_tried": 5}, {"distance_Å": 0.7, "screening": 0.0164, "electrons": "41 σ, 48 π, 20 δ, 4 φ", "spin": 1, "S²": 0.75, "highest_filled_level_eV": -4.94, "dipole_D": 0.49, "starts_tried": 6}, {"distance_Å": 0.8, "screening": 0.011, "electrons": "41 σ, 48 π, 20 δ, 4 φ", "spin": 1, "S²": 0.75, "highest_filled_level_eV": -5.47, "dipole_D": -0.14, "starts_tried": 6}, {"distance_Å": 0.9, "screening": 0.00744, "electrons": "42 σ, 47 π, 20 δ, 4 φ", "spin": 1, "S²": 0.75, "highest_filled_level_eV": -4.91, "dipole_D": -0.1, "next_configuration_eV": 0.4, "starts_tried": 6}, {"distance_Å": 1.0, "screening": 0.00498, "electrons": "42 σ, 47 π, 20 δ, 4 φ", "spin": 1, "S²": 0.75, "highest_filled_level_eV": -4.42, "dipole_D": -0.41, "starts_tried": 11}, {"distance_Å": 1.1, "screening": 0.00334, "electrons": "42 σ, 47 π, 20 δ, 4 φ", "spin": 1, "S²": 0.75, "highest_filled_level_eV": -4.19, "dipole_D": -0.47, "starts_tried": 11}, {"distance_Å": 1.2, "screening": 0.00224, "electrons": "42 σ, 47 π, 20 δ, 4 φ", "spin": 1, "S²": 0.75, "highest_filled_level_eV": -4.1, "dipole_D": -0.37, "next_configuration_eV": 0.35, "starts_tried": 43}, {"distance_Å": 1.3, "screening": 0.00147, "electrons": "42 σ, 48 π, 19 δ, 4 φ", "spin": 1, "S²": 0.75, "highest_filled_level_eV": -4.02, "dipole_D": -0.25, "next_configuration_eV": 0.47, "starts_tried": 37}, {"distance_Å": 1.4, "screening": 0.000929, "electrons": "42 σ, 48 π, 19 δ, 4 φ", "spin": 1, "S²": 0.75, "highest_filled_level_eV": -3.33, "dipole_D": -0.01, "starts_tried": 38}, {"distance_Å": 1.5, "screening": 0.000556, "electrons": "42 σ, 48 π, 19 δ, 4 φ", "spin": 1, "S²": 0.75, "highest_filled_level_eV": -2.88, "dipole_D": 0.21, "spin_in_other_methods": {"Hartree–Fock": 3}, "next_configuration_eV": 0.84, "starts_tried": 41}, {"distance_Å": 1.6, "screening": 0.000305, "electrons": "42 σ, 48 π, 19 δ, 4 φ", "spin": 1, "S²": 0.76, "highest_filled_level_eV": -2.6, "dipole_D": 0.38, "spin_in_other_methods": {"Hartree–Fock": 3}, "next_configuration_eV": 0.3, "starts_tried": 46}, {"distance_Å": 1.8, "screening": 7.16e-06, "electrons": "43 σ, 48 π, 18 δ, 4 φ", "spin": 1, "S²": 1.76, "highest_filled_level_eV": -3.72, "dipole_D": -1.45, "spin_in_other_methods": {"LDA": 3, "PBE0": 3, "ωB97M-V": 3, "Hartree–Fock": 3, "MP2": 3, "CCSD(T)": 3}, "next_configuration_eV": 0.51, "starts_tried": 45}, {"distance_Å": 2.0, "screening": -0.000109, "electrons": "43 σ, 48 π, 18 δ, 4 φ", "spin": 3, "S²": 3.8, "highest_filled_level_eV": -3.49, "dipole_D": -1.25, "spin_in_other_methods": {"MP2": 1}, "next_configuration_eV": 0.39, "starts_tried": 47}, {"distance_Å": 2.2, "screening": -0.000149, "electrons": "43 σ, 48 π, 18 δ, 4 φ", "spin": 3, "S²": 3.91, "highest_filled_level_eV": -3.27, "dipole_D": -1.21, "spin_in_other_methods": {"ωB97M-V": 1}, "next_configuration_eV": 0.13, "starts_tried": 41}]}, "convergence_with_the_basis": [{"distance_Å": 0.5, "r²SCAN_eV": {"double_zeta": 3389.0, "triple_zeta": 3366.0, "quadruple_zeta": 3359.4}, "triple_over_quadruple_in_%": 0.2}, {"distance_Å": 0.9, "r²SCAN_eV": {"double_zeta": 355.2, "triple_zeta": 351.3, "quadruple_zeta": 348.6}, "triple_over_quadruple_in_%": 0.8}, {"distance_Å": 1.4, "r²SCAN_eV": {"double_zeta": 28.52, "triple_zeta": 28.21, "quadruple_zeta": 27.74}, "triple_over_quadruple_in_%": 1.7}, {"distance_Å": 1.6, "r²SCAN_eV": {"double_zeta": 8.281, "triple_zeta": 8.091, "quadruple_zeta": 7.899}, "triple_over_quadruple_in_%": 2.4}], "against_VASP": {"about": "How close VASP's PAW files can come. These are other runs than those above: r²SCAN without spin and with Fermi smearing of 0.3 eV, for the pair and its atoms, so that both codes treat spin and occupations alike. The values are free energies. VASP had its PBE-made files, a cubic box of 11 Å and the stated cutoff. Its error is against PySCF with all electrons, and includes those of its frozen cores, its overlapping spheres, its cutoff and its box, and that of PySCF's basis. The box's reached 3.5% in tests with Cs, at 3 eV. VASP's error is given as a percentage only where the all-electron repulsion is over 3 eV. A null is a run that didn't converge or finish, as VASP's may not where its spheres overlap far.", "values": [{"distance_Å": 1.1, "all_electrons_eV": 126.6, "VASP_eV": {"Nb_pv and Hf at 400 eV": 42.3, "Nb_sv and Hf_pv at 400 eV": 111.9, "Nb_sv_GW and Hf_sv_GW at 900 eV": 137.7}, "error_in_%": {"Nb_pv and Hf at 400 eV": -66.6, "Nb_sv and Hf_pv at 400 eV": -11.6, "Nb_sv_GW and Hf_sv_GW at 900 eV": 8.8}}, {"distance_Å": 1.2, "all_electrons_eV": 76.65, "VASP_eV": {"Nb_pv and Hf at 400 eV": 24.75, "Nb_sv and Hf_pv at 400 eV": 77.14, "Nb_sv_GW and Hf_sv_GW at 900 eV": 86.95}, "error_in_%": {"Nb_pv and Hf at 400 eV": -67.7, "Nb_sv and Hf_pv at 400 eV": 0.6, "Nb_sv_GW and Hf_sv_GW at 900 eV": 13.4}}, {"distance_Å": 1.3, "all_electrons_eV": 45.53, "VASP_eV": {"Nb_pv and Hf at 400 eV": 13.21, "Nb_sv and Hf_pv at 400 eV": 47.69, "Nb_sv_GW and Hf_sv_GW at 900 eV": 52.79}, "error_in_%": {"Nb_pv and Hf at 400 eV": -71.0, "Nb_sv and Hf_pv at 400 eV": 4.8, "Nb_sv_GW and Hf_sv_GW at 900 eV": 15.9}}, {"distance_Å": 1.4, "all_electrons_eV": 25.8, "VASP_eV": {"Nb_pv and Hf at 400 eV": 5.732, "Nb_sv and Hf_pv at 400 eV": 27.16, "Nb_sv_GW and Hf_sv_GW at 900 eV": 30.21}, "error_in_%": {"Nb_pv and Hf at 400 eV": -77.8, "Nb_sv and Hf_pv at 400 eV": 5.3, "Nb_sv_GW and Hf_sv_GW at 900 eV": 17.1}}, {"distance_Å": 1.5, "all_electrons_eV": 13.33, "VASP_eV": {"Nb_pv and Hf at 400 eV": 1.075, "Nb_sv and Hf_pv at 400 eV": 13.87, "Nb_sv_GW and Hf_sv_GW at 900 eV": 15.78}, "error_in_%": {"Nb_pv and Hf at 400 eV": -91.9, "Nb_sv and Hf_pv at 400 eV": 4.1, "Nb_sv_GW and Hf_sv_GW at 900 eV": 18.4}}, {"distance_Å": 1.6, "all_electrons_eV": 5.549, "VASP_eV": {"Nb_pv and Hf at 400 eV": -1.728, "Nb_sv and Hf_pv at 400 eV": 5.629, "Nb_sv_GW and Hf_sv_GW at 900 eV": 6.847}, "error_in_%": {"Nb_pv and Hf at 400 eV": -131.1, "Nb_sv and Hf_pv at 400 eV": 1.4, "Nb_sv_GW and Hf_sv_GW at 900 eV": 23.4}}, {"distance_Å": 1.8, "all_electrons_eV": -2.042, "VASP_eV": {"Nb_pv and Hf at 400 eV": -4.32, "Nb_sv and Hf_pv at 400 eV": -2.169, "Nb_sv_GW and Hf_sv_GW at 900 eV": -1.761}}, {"distance_Å": 2.0, "all_electrons_eV": -4.621, "VASP_eV": {"Nb_pv and Hf at 400 eV": -5.22, "Nb_sv and Hf_pv at 400 eV": -4.72, "Nb_sv_GW and Hf_sv_GW at 900 eV": -4.632}}, {"distance_Å": 2.2, "all_electrons_eV": -5.194, "VASP_eV": {"Nb_pv and Hf at 400 eV": -5.342, "Nb_sv and Hf_pv at 400 eV": -5.249, "Nb_sv_GW and Hf_sv_GW at 900 eV": -5.249}}, {"distance_Å": 2.4, "all_electrons_eV": -4.859, "VASP_eV": {"Nb_pv and Hf at 400 eV": -4.881, "Nb_sv and Hf_pv at 400 eV": -4.873, "Nb_sv_GW and Hf_sv_GW at 900 eV": -4.891}}]}, "notes_on_the_results": {"doubts": ["At 1.8 Å a coupled-cluster amplitude is over 0.25, so one determinant describes the pair poorly, and MP2 and CCSD(T) are less sure there.", "At 1.4, 1.5, 1.6, 1.8 Å MP2 is over 1.5 eV and over 10% from CCSD(T), so its second order isn't enough there."]}, "run_times": ["a free atom's levels in PySCF, in r²SCAN and then Hartree–Fock, to choose its frozen core, 2 runs (1 atoms): 13 to 20 s each on 16 vCPUs (AMD EPYC).", "all-electron runs of a free atom in PySCF: a search of its configurations in r²SCAN, and then LDA, PBE0, ωB97M-V, Hartree–Fock, MP2 and CCSD(T), 2 runs (1 atoms): 273 to 657 s each on 16 vCPUs (AMD EPYC).", "all-electron runs of the pair at each distance in PySCF: a search of its configurations in r²SCAN, and then LDA, PBE0, ωB97M-V, Hartree–Fock, MP2 and CCSD(T) (2 atoms): 16,600 s on 32 vCPUs (AMD EPYC).", "a search of the pair's configurations, in all-electron Hartree–Fock in PySCF (2 atoms): 7,418 s on 32 vCPUs (Intel Xeon).", "all-electron runs of a free atom in PySCF, from each high-spin filling of its s and d orbitals: r²SCAN, LDA, PBE0, ωB97M-V, Hartree–Fock, MP2 and CCSD(T), 2 runs (1 atoms): 229 to 282 s each on 16 vCPUs (AMD EPYC).", "all-electron r²SCAN single points without spin in PySCF, of the pair and its atoms (2 atoms): 503 s on 16 vCPUs (AMD EPYC)."]}